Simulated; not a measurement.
{"formula": "CrRe2O8", "space_group": "C2/m", "property": "band gap", "method": {"name": "HSE06, without phonons or spin–orbit coupling, but for the values that name the coupling", "program": "dft", "known_error": "In our tests on 44 magnetic insulators of 3d metals, HSE06 missed the measured gap, mostly an edge of absorption, by 0.7 eV on average, and was usually too wide."}, "notes": ["Whether the gap is direct is judged in the zone of the magnetic cell, which is twice as large as the crystal's primitive cell and folds its bands.", "HSE06 can hold up moments and open a false gap in a compound that is really a metal, as many with one d electron or a mixed valence are.", "That is with the moments along c, and is only an estimate, since a magnet's band edges may be other states in the two methods.", "The remaining notes are on the crystal's structure and ground state.", "r²SCAN+U+rVV10 can choose the wrong magnetic order, or give one to a crystal that really has none.", "With a U, an order of the d orbitals can distort a crystal far more than it really does."], "structure": {"cell": {"a": 9.564, "b": 5.822, "c": 5.292, "beta": 92.17}, "sites": [["Cr", "2a", 0, 0, 0], ["Re", "4i", 0.3411, 0, 0.3117], ["O", "4i", 0.1598, 0, 0.2956], ["O", "4i", 0.3842, 0, 0.6313], ["O", "8j", 0.1091, 0.2435, 0.8316]], "relaxed_in": "r²SCAN+U+rVV10 (U = 1 eV on Cr)", "starting_structure": "a calculated one, made by putting other elements into a structure from the Materials Project or the Crystallography Open Database and relaxing it with the learned potential PET-OMat"}, "values": {"band_gap_eV": 1.07, "gap_type": "indirect", "least_direct_gap_eV": 1.18, "band_gap_with_spin_orbit_eV": 1.06, "sizes_of_the_largest_moments_within_atomic_spheres_μB": {"Cr": 2.92}}, "ground_state": {"method": "r²SCAN+U+rVV10", "program": "dft", "energy_above_hull_meV_per_atom": 70, "band_gap_eV": 0.42, "band_gap_with_spin_orbit_eV": 0.41, "magnetic_order": "antiferromagnetic"}, "notes_on_the_results": {"notes": ["The gap with spin–orbit coupling is HSE06's, less the 0.01 eV that the coupling takes from the gap in r²SCAN+U+rVV10 on this structure.", "The remaining notes are on the crystal's structure and ground state.", "The crystal's relaxation began in space group P-3m1 with 11 atoms in the primitive cell, and didn't keep that symmetry."]}, "run_times": {"this_property": ["HSE06 single point with band energies (22 atoms, 30 k-points, bands at 6 k-points, spin-polarised): 46 s on 16 vCPUs (AMD EPYC)."]}}